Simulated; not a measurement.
{"fragment": "Ni(CH2CHCH2)(CH2CCH2)", "formula": "NiC6H9", "face": "δ-Ni₂Si(100)", "about": "Part of a network of reactions for the thermal atomic layer deposition of Ni2Si on itself. The slab was cut from the crystal at rev-vdW-DF2's lattice (a = 5.016, b = 3.715, c = 7.040 Å), and is 6.9 Å thick, with its lowest 44% of atoms held and Ni outermost. In rev-vdW-DF2 it had the lowest surface energy, by only 1 to 3%, of 57 endings of 9 low-index faces that aren't polar, each in its smallest cell, at chemical potentials midway between those of the film's equilibria with its two neighbouring solids. In rev-vdW-DF2's tests of this slab with Cl, CO and an adatom, a finer k-mesh than the energies' moved an energy of adsorption by up to 0.007 eV (0.5%), a wider cell (where the site was the same) by 0.009 eV (0.7%), and more held layers by 0.07 eV (5.0%), where the percentages are of those energies' mean size. The film is taken to be this form of the crystal, though it may grow in another, or be amorphous.", "method": "Plane-wave PAW DFT. rev-vdW-DF2 made the structures and vibrations, from starts that learned potentials proposed, and r²SCAN+rVV10, optB88-vdW and RPBE are single points on those structures. optB88-vdW is close kin to rev-vdW-DF2, so their agreement shows little, and RPBE has no dispersion, so it binds large fragments too weakly. A star marks what is adsorbed. Each fragment is alone in its cell on a clean face, where a film that grows is crowded and rough. Energies are electronic, with no zero-point energy unless they say so. The slab is Ni48Si24, with its lowest 32 atoms held, in a cell of 1.05 nm² by 22.5 Å, with a dipole correction. Its k-mesh is 2×2 shifted for structures and 3×3 for energies, which are extrapolated from a Gaussian smearing of 0.2 eV. Each energy had a search for lower electronic states. rev-vdW-DF2's also tested for a magnet, and the other methods have spin only where it found one. Free molecules and solids were relaxed in rev-vdW-DF2 too, in cells and meshes of their own, and each method has one cutoff for them and the slab. Atoms count as bonded within 1.22 times the sum of their covalent radii plus 0.1 Å, and hollows of different stacking aren't told apart. Wavenumbers are with the slab held still, so by the reduced mass the stretch of a bond to one of its atoms is too low, by up to about half where that atom is much the lighter.", "search": "The learned potential PET-MAD relaxed 112 starts, which were made by docking it at random sites. It then tried 96 changes to the lowest. Another learned potential relaxed 144 more starts. DFT relaxed 5 of the proposed structures.", "known_errors": ["Against 9 binding energies of H, O and small molecules on Ru, Rh and Ir, derived from measurements, the mean absolute error was 0.33 eV (29% of the mean size) in rev-vdW-DF2, 0.49 (43%) in r²SCAN+rVV10, 0.33 (29%) in optB88-vdW and 0.29 (25%) in RPBE. In rev-vdW-DF2, all of them were too strong. RPBE's error is mostly that of NH₃ and two alkanes, which it binds too weakly or not at all. In rev-vdW-DF2, 7 differences between them of over 0.2 eV (0.61 on average) were 25% off, and 100% had the right sign. So rev-vdW-DF2 missed our pass mark (0.2 eV and 25%, with differences under 50% off and 85% right in sign). Trends between faces are barely tested. No measured case had a halogen, a precursor or a large ligand, or was on Mo or a compound.", "In all 26 whole reactions that were checked against tabulated enthalpies (of metal halides, carbonyls and RuO₄), all four methods put the way from the gaseous precursor to the film too far uphill, by a mean 1.6 to 1.9 eV a molecule (47% to 57% of the mean size). Their spread doesn't show this error, and how it's shared among the steps is unknown.", "A random 75 early fragments were searched again, about three times as hard and from another seed. In rev-vdW-DF2 that found a state over 0.1 eV lower (3% of a mean formation energy) in 6 of them, by at most 0.8 eV. The larger ones among them had had about 50 to 65 starts on PET-MAD, where later ones have 112."], "first_starts_that_became_something_else_on_PET-MAD": {"Ni(CH2CCH2)* + CH2CHCH2*": 3}, "formation_energy_eV": {"reaction": "Ni(solid) + 6 CH4(g) → Ni(CH2CHCH2)(CH2CCH2)* + 7.5 H2(g)", "rev-vdW-DF2": 4.92, "r²SCAN+rVV10": 5.45, "optB88-vdW": 4.96, "RPBE": 6.95, "range": "2.03 eV, 36% of their mean size (0.53 eV without RPBE)", "signs": "agree"}, "in_rev-vdW-DF2": {"bonded": "Ni to 3 Ni and 2 Si; C to 2 Ni; C to 1 Ni (×4)", "bonds_to_the_slab_Å": {"Ni1–Si(s)": [2.3, 2.32], "Ni1–Ni(s)": [2.56, 2.65, 2.77], "C2–Ni(s)": [2.12, 2.22], "C5–Ni(s)": [2.1], "C10–Ni(s)": [2.06], "C13–Ni(s)": [2.23], "C14–Ni(s)": [2.0]}, "own_bonds_Å": {"C2–C5": 1.45, "Ni1–C7": 2.01, "C5–C7": 1.45, "Ni1–C13": 1.93, "C10–C13": 1.4, "C13–C14": 1.47}, "bader_charge_e": -0.55, "bader_charges_e": {"Ni1": 0.17, "C2": -0.22, "C5": -0.09, "C7": -0.13, "C10": -0.15, "C13": -0.21, "C14": -0.16}, "work_function_eV": {"clean": 4.95, "with_it": 4.4}, "d_band_centre_of_the_bonded_atoms_when_clean_eV": -1.54, "largest_move_of_a_slab_atom_Å": 0.63, "wavenumbers_cm-1": "67 86 96 106 141 164 182 237 249 305 338 378 393 396 455 490 535 556 684 695 738 825 864 895 913 916 924 950 979 985 1113 1172 1178 1285 1350 1387 1404 1422 1430 2918 2929 2974 2977 2982 3012 3031 3061 3067", "poses_and_their_eV_above_it_on_the_structures_mesh": [["Ni to 3 Ni and 2 Si; C to 2 Ni; C to 1 Ni (×4)", 0.0], ["Ni to 1 Ni and 2 Si; C to 2 Ni; C to 1 Ni (×4)", 0.13], ["Ni to 4 Ni and 2 Si; C to 1 Ni (×4); C to 2 Ni", 0.15], ["Ni to 4 Ni and 1 Si; C to 1 Ni (×4); C to 2 Ni", 0.44]], "structure_Å": "Ni1 0.00 0.00 0.61; C2 -3.38 -1.00 1.77; H3 -4.34 -0.61 2.11; H4 -3.19 -2.05 2.06; C5 -2.26 -0.11 1.99; H6 -2.52 0.93 2.22; C7 -0.91 -0.52 2.32; H8 -0.74 -1.60 2.39; H9 -0.45 0.04 3.14; C10 2.58 0.35 2.08; H11 2.70 -0.73 2.18; H12 3.21 0.95 2.75; C13 1.37 0.89 1.63; C14 0.98 2.29 1.85; H15 0.02 2.39 2.39; H16 1.76 2.92 2.30; Ni(s) -0.82 -0.70 -1.81; Ni(s) 1.01 1.08 -1.47; Si(s) 1.52 -1.11 -0.71; Si(s) -1.22 1.48 -0.70; Ni(s) -2.68 -0.22 -0.07; Ni(s) -4.43 -2.00 0.09; Ni(s) 2.94 0.60 0.08; Ni(s) 0.43 2.98 0.05"}, "run_times": ["a search for a fragment's poses with the learned potential PET-MAD (88 atoms): 1,076 s on 16 vCPUs (Intel Xeon).", "relaxations with a learned potential, and not DFT (88 atoms): 26 s on one shared H100.", "rev-vdW-DF2 relaxation of a slab, 6 runs (72 to 88 atoms): 23 to 189 s each on 16 vCPUs (AMD EPYC).", "rev-vdW-DF2 single point on a slab, with a search for lower electronic states, 3 runs (72 to 88 atoms): 21 to 300 s each on 16 vCPUs (AMD EPYC, Intel Xeon).", "r²SCAN+rVV10 single point on a slab, with a search for lower electronic states, 2 runs (72 to 88 atoms): 89 to 202 s each on 16 vCPUs (AMD EPYC, Intel Xeon).", "optB88-vdW single point on a slab, with a search for lower electronic states, 2 runs (72 to 88 atoms): 32 to 41 s each on 16 vCPUs (AMD EPYC).", "RPBE single point on a slab, with a search for lower electronic states, 2 runs (72 to 88 atoms): 26 to 30 s each on 16 vCPUs (AMD EPYC).", "rev-vdW-DF2 force constants of an adsorbate by finite differences in the DFT code, 3 runs (88 atoms): 394 to 540 s each on 16 vCPUs (AMD EPYC)."]}